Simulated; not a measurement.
{"formula": "TiNiAl2", "space_group": "P4/mmm", "property": "magnetic ground state among collinear orders", "method": {"name": "r²SCAN", "program": "dft", "known_error": "On metals of V to Ni other than oxides and halides in our tests, it told rightly whether a magnet has a net moment or is an antiferromagnet in 82 of 96, made strong magnets' net moments 14% too large on average, and gave moments to 13 of 22 that have no magnetic order. Its competing phases and elements may have used any of our builds. Put on one zero, their energies agreed within 0.13 meV per atom in nine of ten, but about one magnetic run in fifty ended in another state."}, "notes": ["The moments are spins alone, and a site's is that within a sphere whose radius is about 0.4 of its atom's shortest bond.", "Plain r²SCAN's moments in the antiferromagnetic metals that we tested were about right where the measured ones are large, but 1 to 2 μB too high where those are about 2 μB or less. Plain r²SCAN also gives moments, small or large, to many metals that have no magnetic order."], "caution": "Some of these results are doubtful; see the notes after them.", "values": {"magnetic_order": "antiferromagnetic", "kind_of_order_is_decided_in_this_method": true, "net_moment_μB_per_formula_unit": 0.0, "site_moments_μB": {"Ti": [0.48, -0.48], "Ni": [0.34, -0.34]}, "list_of_orders": [{"order": "the ground state's order (spins opposed in all of the Ti–Ti pairs at 3.76 Å)", "energy_meV_per_magnetic_atom": -3.8}, {"order": "no moments", "energy_meV_per_magnetic_atom": 0}]}, "structure": {"cell": {"a": 3.845, "c": 3.789}, "sites": [["Ti", "1a", 0, 0, 0], ["Ni", "1c", 0.5, 0.5, 0], ["Al", "2e", 0, 0.5, 0.5]], "relaxed_in": "r²SCAN", "starting_structure": "a calculated one from the Alexandria database"}, "ground_state": {"method": "r²SCAN", "program": "dft", "energy_above_hull_meV_per_atom": 97}, "notes_on_the_results": {"notes": ["By their coarse meshes of k-points, the list's energies can be several meV off.", "Another structure of this formula, one from Alexandria in space group P4/mmm too but with its atoms arranged differently, lies 83 meV per atom below the crystal.", "Spins are parallel out to 2.72 Å, and opposed in all of the Ni–Ni pairs at 3.79 Å and in all of the Ti–Ti pairs at 3.79 Å. The spins form alternating (001) layers, 3.8 Å apart. Only some starts reach its moments, and DFT often gives such a metal moments that the real one lacks, so this one's may not be real.", "This is the lowest state found from nine collinear starts. The list's distances and energies, per Ti or Ni atom, are from rougher runs with fewer k-points, on the structure relaxed from parallel spins. With the two compared states relaxed and with the full k-points, this state lies 6.1 meV per Ti or Ni atom below the state without moments."]}}